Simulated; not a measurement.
{"formula": "Ca2CuO3", "space_group": "Immm", "property": "the elastic constants, and the bulk, shear and Young's moduli", "method": {"name": "small strains, starting from the crystal as relaxed in LDA", "program": "our DFT code", "run_in": "LDA", "as_run": ["Our DFT code strained the relaxed crystal, in LDA."], "by_quantity": ["bulk modulus: LDA, Hill's mean"], "in_general": "The cell is strained slightly along each independent direction, its atoms are relaxed, and the elastic constants are read from the stresses, in the ground state's own method and magnetic order. The moduli are Hill's means for a dense polycrystal at 0 K. They say how a perfect crystal gives at first, and nothing of when it yields or breaks. Our DFT code, VASP or ABINIT gives the forces and stresses, and our own scripts fit the constants to them. Outside our DFT code they also relax the atoms, and they correct VASP's stress for its cutoff.", "caveats": ["The ground state's runs didn't search the filling of the open d or f shell, so a state of lower energy, perhaps with a gap, may have been missed."]}, "notes": ["Our DFT code strained the relaxed crystal, in LDA."], "values": {"bulk_modulus_in_GPa": 138, "shear_modulus_in_GPa": 76, "Young's_modulus_in_GPa": 192}, "structure": {"cell": {"a": 3.181, "b": 3.727, "c": 11.866}, "sites": [["Ca", "4i", 0, 0, 0.3509], ["Cu", "2a", 0, 0, 0], ["O", "2d", 0.5, 0, 0.5], ["O", "4i", 0, 0, 0.1604]], "relaxed_in": "LDA", "starting_structure": "a measured one from the Crystallography Open Database"}, "notes_on_the_results": {"notes": ["Elastic constants in GPa (atoms relaxed under strains of about 2%, x along a and y in the plane of a and b, averaged over magnetic domains): C₁₁ = 202, C₁₂ = 45.9, C₁₃ = 59.0, C₂₂ = 307, C₂₃ = 130, C₃₃ = 315, C₄₄ = 109, C₅₅ = 52.2, C₆₆ = 47.4.", "A polycrystal, by Hill's mean: bulk modulus 138 GPa, shear modulus 75.8 GPa, Young's modulus 192 GPa, Poisson's ratio 0.27."]}, "run_times": {"this_calculation": ["Our DFT code, LDA relaxation in a fixed cell for the elastic constants, 9 runs (12 atoms, 12×12×12 k-mesh, spin-polarised): from 56 s (3 steps) to 3.3 min (5 steps) on 16 vCPUs, summing to 21 min."]}}